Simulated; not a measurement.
{"formula": "Na5Hf2F13", "space_group": "C2/m", "property": "point defect", "of": {"defect": "Mg on Na's site", "site": ["Na", "4i", 0.164, 0, 0.4278]}, "method": {"name": "r²SCAN supercell at one k-point, searched from several starting structures in PBEsol, corrected for its size, and set against HSE06's band edges", "program": "VASP 6.6.1, with our DFT code for the band edges and the permittivity, and pydefect 0.10.1 for the correction"}, "notes": ["The remaining notes are on the crystal's structure and ground state.", "The gap of a halide in r²SCAN is typically 25 to 35% too narrow, by our tests."], "caution": "Some of these results are doubtful; see the notes after them.", "values": {"host_band_gap_eV": 9.02, "stable_charges": [1, 0], "further_charges_may_be_stable": true, "transition_levels": [{"charges": "+1/0", "above_valence_band_eV": 6.92, "below_conduction_band_eV": 2.11, "kind": "electron localised at the defect"}], "formation_energy_with_fermi_level_at_valence_band_top_eV": {"+1": -6.03, "0": 0.89, "-1": 10.13, "-2": 19.2}, "formation_energy_with_fermi_level_in_mid_gap_eV": -1.52, "growth_for_these_energies": {"favours_the_defect": "most", "chemical_potentials_from_elements_at_0_K_eV": {"Mg": -1.2, "Na": -1.02}, "in_equilibrium_with": ["elemental Hf", "solid MgF₂ from the Materials Project", "solid Na₇Hf₆F₃₁ (structure by analogy)"]}, "unpaired_electrons": {"+1": 0, "0": 1}, "capture_of_a_carrier": {"charge_before": 0, "captures": "hole", "zero_phonon_line_eV": 6.92, "relaxation_energy_eV": 1.51, "mean_phonon_energy_meV": 56, "huang_rhys_factor": 26.8, "classical_barrier_to_nonradiative_capture_eV": 4.82, "emission_peak_if_radiative_eV": 5.4, "emission_width_at_300_K_eV": 0.77}}, "structure": {"cell": {"a": 11.526, "b": 5.476, "c": 8.376, "beta": 97.25}, "sites": [["Na", "2a", 0, 0, 0], ["Na", "4i", 0.164, 0, 0.4278], ["Na", "4i", 0.2777, 0, 0.8456], ["Hf", "4i", 0.4268, 0, 0.2558], ["F", "2d", 0, 0.5, 0.5], ["F", "8j", 0.0619, 0.2618, 0.2498], ["F", "8j", 0.1337, 0.2741, 0.9303], ["F", "8j", 0.1814, 0.2624, 0.6429]], "relaxed_in": "r²SCAN", "starting_structure": "a measured one from the Crystallography Open Database"}, "ground_state": {"method": "r²SCAN", "program": "our DFT code", "energy_above_hull_meV_per_atom": 0, "magnetic_order": "none"}, "notes_on_the_results": {"notes": ["Charges from +1 to −3 were calculated, in a supercell of 60 atoms whose images lie 9.9 Å apart. There, at one mean-value k-point, away from Γ, VASP relaxed 22 defect structures with PBEsol, and then, with r²SCAN, the best at each charge that the defect held. A relaxation stops, often at its first step in the second functional, once it is predicted to gain under 4 meV more in the first or 8 meV in the second, and that gain is counted. One that runs out of steps may have up to 50 meV left. The size correction (after Kumagai and Oba) uses a static permittivity of 5.8 to 6.8 by axis. Of three sites it is on the one that is lowest at a charge of +1, by 0.02 and 0.30 eV in PBEsol. Its other charges were started only there, and on another site its levels may differ.", "Aligned by the mean electrostatic potential, HSE06's valence-band top lies 1.06 eV below r²SCAN's, and its conduction-band bottom 0.36 eV above r²SCAN's, whose gap is 7.60 eV with the supercell's settings. These values leave out spin–orbit coupling, which hardly changes the ground state's gap. Unless it is said below, a deep level stays put while those edges move, so its depth changes by that edge's shift.", "At the level (+1/0) the electron is localised on a single Hf (one with 7 F neighbours). Its energy is taken from the orbital that it fills, in the distorted cell with that orbital empty, since r²SCAN would spread it out, and moves with the conduction-band bottom from r²SCAN to HSE06. It isn't known whether the defect can turn negative, since no starting structure put a second electron into the first one's distortion.", "At a charge of +1, it has 6 F at 2.02 to 2.12 Å, where Na had 6 F at 2.28 to 2.34 Å. At a charge of 0 the defect has the localised electron. 87% of its orbital is on one Hf. The Hf's 7 bonds to F, of 2.01 to 2.12 Å, lengthen by between 0.03 and 0.12 Å.", "At a charge of −1 it or the atoms near it can rearrange, but the best such structure that was found misses being stable by 0.22 eV where it comes nearest: it has 4 F at 2.03 to 2.30 Å, where Na had 6 F at 2.28 to 2.34 Å (of which 2 F are now 3.21 to 3.62 Å away), and one F atom has moved 1.4 Å away from the defect's site.", "At a charge of 0 the defect can capture a hole from the valence-band top, which frees 6.92 eV. The atoms then move, by 2.6 amu^½ Å in mass-weighted distance, and give 1.51 eV to phonons, so the emission peaks at 5.40 eV. Of that relaxation, 0.57 eV is the correction for the cell's size, mostly for the ions' polarisation beyond it. The motion and its forces are only those within the cell. By the forces that set off that motion, the phonons' mean energy is 56 meV, and so the Huang–Rhys factor is 27. That makes the band 0.69 eV wide at half its height in the cold, and 0.77 eV at 300 K. The two states' parabolas cross 4.8 eV up, which is the classical barrier to capture without light. Any error in HSE06's gap passes into these energies. Stiff modes rule the phonons' mean energy, so the Huang–Rhys factor is a lower bound. The hole is taken from its band's edge, though by this method it first traps itself in this crystal, by 1.98 eV, which would lower the zero-phonon line by as much. In our tests in GaN, this method's emission peaks were 0.15 to 0.9 eV too low.", "By this method an electron also traps itself in the perfect crystal, by 1.27 eV, so no more than the rest of its depth binds it to the defect.", "With the Fermi level at the valence-band top, the formation energy is 29.57 eV at a charge of −3. By these runs that charge is never stable, and in a larger cell the defect may not keep it.", "F₂ is taken as no richer than at 1000 K and 1 bar, and all else is at 0 K. With the Fermi level less than 6.03 eV above the valence-band top its energy is below zero, so it would form until it had pushed the Fermi level back.", "Only the nearest neighbours are listed, so longer bonds may be left out. HSE06 often makes so wide a gap too narrow, by a few tenths of an eV or, in the widest, by over 2 eV, so levels may lie further from one edge or both than is given, and one just inside the true gap may be missed. The edges' error also passes into the formation energies of charged states, and of those with a shallow or localised carrier."], "on_the_method": {"known_error": "Twenty donors' levels were 0.15 eV from measured ones on average, but the seven deeper than 0.1 eV were 0.4 off and the worst 1.4; formation energies were 0.5 eV off for Schottky and Frenkel pairs, nearly all in halides, and a like calculation of neutral oxygen vacancies was 0.8 eV off."}}, "run_times": {"this_property": ["Our DFT code, r²SCAN single point (20 atoms, 36 k-points): 10 s on 4 vCPUs (Intel Xeon).", "Our DFT code, HSE06 single point with band energies (20 atoms, 30 k-points, bands at 2 k-points): 86 s on 16 vCPUs (Intel Xeon).", "Our DFT code, r²SCAN single point with band energies (20 atoms, 72 k-points, bands at 4 k-points): 13 s on 4 vCPUs (Intel Xeon).", "Our DFT code, r²SCAN DFPT Γ-point phonons, permittivity and Born charges with their ground state (20 atoms, 36 k-points, further k-points of its own for the field's response): 45 s on 16 vCPUs (Intel Xeon).", "pydefect, finite-size charge corrections, 31 runs: 1 to 3 s each on 4 vCPUs (AMD EPYC), summing to 64 s.", "Its runs, timed or not, include those on the perfect crystal, and any on an element, but not those behind its hull of competing phases."]}}